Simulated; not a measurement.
{"formula": "GdB6", "space_group": "Pm-3m", "property": "surface energy and work function", "of": {"face": "(1 0 0)", "termination": "half a plane of Gd, with B at 0.82 Å beneath it as cut"}, "method": {"name": "r²SCAN on a slab", "program": "dft", "known_error": "In our r²SCAN tests on four faces of Fe and Ni, work functions were 0.25 to 1.0 eV too low, and Fe's mean surface energy matched measurement; other magnets' are untested."}, "notes": ["The slab was started in the crystal's magnetic order, and no other was tried at the face.", "The surface stress is rough: in our test on one face of a metal, it went from 0.8 to 1.9 N/m with the mesh and the thickness.", "The moments are sizes, for each element's outermost atoms, however deep those lie. Each is within a sphere whose radius is about 0.4 of its atom's shortest bond, so a change in that bond at the face changes the value by that alone.", "The cut leaves half of one plane on each side, and a face that ends in a whole plane can have very different values.", "The cut breaks 71.4 Gd–B (3.01 Å) and 5.9 B–B (1.63 Å) bonds per nm², for the two new faces together.", "The slab is bare and stoichiometric. A learned potential (PET-OMat, with Tb for Gd) chose its cut and starting positions, from which r²SCAN relaxed it, with its middle held. A reconstruction may have been missed, and no other thickness was tried.", "The remaining notes are on the crystal's structure and ground state.", "r²SCAN can choose the wrong magnetic order in a metal."], "values": {"surface_energy_J_per_m2": 2.35, "work_function_eV": 4.3, "tensile_surface_stress_averaged_over_directions_N_per_m": 0.9, "outer_atoms_move_out_from_slab_middle_A": {"Gd": -0.39}, "moment_within_spheres_of_topmost_atoms_μB": {"Gd": 6.97}, "their_moment_within_spheres_in_the_crystal_μB": {"Gd": 6.97}}, "measured": ["Measured on GdB6 (Pm-3m): work function 2.9 eV.", "Measured on GdB6 (Pm-3m): work function 2.55 eV.", "Measured on GdB6 (Pm-3m): work function 2.78 eV (thermionic)."], "structure": {"cell": {"a": 4.1}, "sites": [["Gd", "1a", 0, 0, 0], ["B", "6f", 0.1991, 0.5, 0.5]], "relaxed_in": "r²SCAN", "starting_structure": "a measured one from the Crystallography Open Database", "slab": {"atoms": 84, "thickness_A": 12.3, "surface_cell": {"a": 8.2, "b": 8.2, "gamma": 90.0}}}, "ground_state": {"method": "r²SCAN", "program": "dft", "energy_above_hull_meV_per_atom": 0, "magnetic_order": "antiferromagnetic"}, "notes_on_the_results": {"notes": ["Another cut of this face gives 2.55 J/m², as the mean of its two sides."]}, "run_times": {"this_property": ["The learned potential PET-OMat, first guess at the structure, which DFT may not use (14 atoms): 11 s on 4 vCPUs (AMD EPYC).", "The learned potential PET-OMat, screening and relaxations of candidate slabs, 4 runs: from 2.4 min (at most 96 atoms, 1 face) to 3.2 min (at most 200 atoms, 1 face) on 16 vCPUs (AMD EPYC), summing to 11 min.", "r²SCAN relaxation in a fixed cell, 4 runs (spin-polarised, cell with vacuum, 6 steps): from 41 s (42 atoms, 49 k-points) to 81 s (70 atoms, 28 k-points) on 16 vCPUs (AMD EPYC), summing to 4.1 min.", "r²SCAN single point, 8 runs (spin-polarised): from 7 s (14 atoms, 1,600 k-points) to 1.8 min (84 atoms, 49 k-points, cell with vacuum) on 16 vCPUs, summing to 5.7 min.", "Together these used 5.6 vCPU-hours.", "These runs were for 4 cuts of its faces together."]}}